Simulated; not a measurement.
{"formula": "CeFe2GeO6", "space_group": "C2/m", "property": "altermagnetism and spin splitting", "method": {"name": "r²SCAN+U (U = 1 eV on Ce and 2.5 eV on Fe)", "program": "dft", "known_error": "Its classing of a given order agreed with a second analysis for all 137 antiferromagnets in our tests, so it is as sure as the calculated order and structure."}, "notes": ["In the calculated order, spins are opposed in all of the Fe–Fe pairs at 3.59 Å and in none at 3.82 Å. The real crystal's pattern can be another.", "The remaining notes are on the crystal's structure and ground state.", "In our tests on oxides, the gap in r²SCAN with a U missed measured ones by 0.5 eV on average, and was about as often too wide as too narrow.", "r²SCAN+U can choose the wrong magnetic order, or give one to a crystal that really has none."], "values": {"is_altermagnet": false, "largest_spin_moment_within_a_sphere_μB": 3.29}, "structure": {"cell": {"a": 9.33, "b": 5.679, "c": 5.223, "beta": 122.71}, "sites": [["Ce", "2a", 0, 0, 0], ["Fe", "4i", 0.2586, 0, 0.7188], ["Ge", "2d", 0, 0.5, 0.5], ["O", "4i", 0.2767, 0, 0.1064], ["O", "8j", 0.0857, 0.2695, 0.361]], "relaxed_in": "r²SCAN+U (U = 1 eV on Ce and 2.5 eV on Fe)", "starting_structure": "a calculated one from the Alexandria database"}, "ground_state": {"method": "r²SCAN+U", "program": "dft", "energy_above_hull_meV_per_atom": 216, "magnetic_order": "antiferromagnetic"}, "notes_on_the_results": {"notes": ["It isn't an altermagnet, since a translation takes one spin's atoms to the other's, which makes the two spins' bands the same at every k-point. None of the orders that were searched is one."]}}